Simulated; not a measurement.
{"formula": "SmOF", "space_group": "R-3m", "property": "point defect", "of": {"defect": "interstitial Sm"}, "method": {"name": "r²SCAN supercell at one k-point, searched from several starting structures in PBEsol, relaxed in VASP, given its energies by single points in our DFT code, corrected for its size, and set against HSE06's band edges, with the 4f electrons of Sm held in the core, as many as Sm³⁺ has", "program": "VASP 6.6.1 for the supercells' structures, with our DFT code for their energies, our DFT code for the band edges and the permittivity, and pydefect 0.10.1 for the correction", "known_error": "This sort of defect wasn't checked systematically, but donors' levels deeper than 0.1 eV were 0.4 eV from measured ones on average, and anion vacancies' 0.6 eV; any level at which the 4f shell of Sm gains or loses an electron is missing, and so is any charge that needs one; formation energies were 0.5 eV off for Schottky and Frenkel pairs, nearly all in halides, and a like calculation of neutral oxygen vacancies was 0.8 eV off. All those tests but the oxygen vacancies' had VASP's energies for the supercells, and not our DFT code's. The cells weren't relaxed again in our DFT code, which would usually change the energies only slightly. A capture's relaxation and emission peak are more sensitive to that."}, "notes": ["Charges from +3 to −1 were calculated, in a supercell of 66 atoms whose images lie 10.3 Å apart. There, at one mean-value k-point, away from Γ, VASP relaxed 13 defect structures with PBEsol, and then, with r²SCAN, the best at each charge that the defect held. A relaxation stops, often at its first step in the second functional, once it is predicted to gain under 4 meV more in the first or 8 meV in the second, and that gain is counted. One that runs out of steps may have up to 50 meV left. The size correction (after Kumagai and Oba) uses a static permittivity of 11.7 to 12.7 by axis.", "Aligned by the mean electrostatic potential, HSE06's valence-band top lies 0.71 eV below r²SCAN's, and its conduction-band bottom 0.40 eV above r²SCAN's, whose gap is 5.13 eV with the supercell's settings. The 4f electrons of Sm are held in the core, so any band edge, level or trapping that they would bring is left out. Unless it is said below, a deep level stays put while those edges move, so its depth changes by that edge's shift.", "The competing phases have Sm only as trivalent, so a real phase with another valence could raise the defect's least cost.", "The remaining notes are on the crystal's structure and ground state.", "Sm is calculated as trivalent, with its 4f electrons held in the core, so their moment and levels are left out. Its PAW file is pslibrary's, regenerated with an added f projector that was set by agreement with VASP.", "Sm's empty 4f level may really lie below the conduction band, and narrow the gap.", "The gap in r²SCAN is usually too narrow, unless a real 4f level lies inside it."], "caution": "Some of these results are doubtful; see the notes after them.", "values": {"host_band_gap_eV": 6.24, "stable_charges": [3, 2, 1, 0, -1], "transition_levels": [{"charges": "+3/+2", "above_valence_band_eV": 3.75, "below_conduction_band_eV": 2.49}, {"charges": "+2/+1", "above_valence_band_eV": 4.06, "below_conduction_band_eV": 2.18}, {"charges": "+1/0", "above_valence_band_eV": 5.04, "below_conduction_band_eV": 1.2}, {"charges": "0/-1", "above_valence_band_eV": 5.37, "below_conduction_band_eV": 0.88}], "formation_energy_with_fermi_level_at_valence_band_top_eV": {"+3": -8.16, "+2": -4.4, "+1": -0.34, "0": 4.7, "-1": 10.06}, "formation_energy_with_fermi_level_in_mid_gap_eV": 1.2, "growth_for_these_energies": {"favours_the_defect": "most", "chemical_potentials_from_elements_at_0_K_eV": {"Sm": 0.0}, "in_equilibrium_with": ["elemental Sm"]}, "opposite_growth": {"chemical_potentials_from_elements_at_0_K_eV": {"Sm": -8.08}, "in_equilibrium_with": ["O₂ gas at 1000 K and 1 bar", "solid SmF₃ from the Materials Project"], "adds_to_formation_energy_eV": 8.08}, "unpaired_electrons_outside_4f_shells": {"+3": 0, "+2": 1, "+1": 2, "0": 1, "-1": 0}, "capture_of_a_carrier": {"charge_before": 2, "captures": "hole", "zero_phonon_line_eV": 3.75, "relaxation_energy_eV": 0.87, "mean_phonon_energy_meV": 57, "huang_rhys_factor": 15.2, "classical_barrier_to_nonradiative_capture_eV": 2.41, "emission_peak_if_radiative_eV": 2.89, "emission_width_at_300_K_eV": 0.58}}, "structure": {"cell": {"a": 3.898, "c": 19.401}, "sites": [["Sm", "6c", 0, 0, 0.2419], ["O", "6c", 0, 0, 0.1215], ["F", "6c", 0, 0, 0.3697]], "relaxed_in": "r²SCAN", "starting_structure": "a calculated one from the Materials Project"}, "ground_state": {"method": "r²SCAN", "program": "our DFT code", "energy_above_hull_meV_per_atom": 0, "magnetic_order_without_4f_moments": "none"}, "notes_on_the_results": {"notes": ["The formation energies and levels are from single points in our DFT code with r²SCAN, at the same k-point, on the structures that VASP relaxed: the perfect cell's and the defect's at charges of +3, +2, +1, 0 and −1. The elements' energies are our DFT code's too, as the chemical potentials are. The structures, the spins, the orbitals that decide which states count and the relaxation that follows a capture are VASP's. So are r²SCAN's own gap and band edges above, and the energy by which the perfect crystal traps a carrier, which therefore compares only roughly with the energies here. Our DFT code holds the 4f electrons of Sm in the core too, with an f projector that was set by agreement with VASP.", "At a charge of +3, it has 2 O at 2.28 Å and 6 F at 2.30 Å. At a charge of +2, with one unpaired electron and 53% of the atoms' spin on one Sm, it has 2 O at 2.34 Å and 6 F at 2.34 Å. At a charge of +1, with two unpaired electrons and 50% of the atoms' spin on one Sm, it has 6 F at 2.38 Å and 2 O at 2.39 Å. At a charge of 0, with one unpaired electron and 47% of the atoms' spin on one Sm, it has 6 F at 2.39 Å and 2 O at 2.39 Å. At a charge of −1, it has 6 F at 2.40 Å and 2 O at 2.40 Å.", "At a charge of +2 the defect can capture a hole from the valence-band top, which frees 3.75 eV. The atoms then move, by 1.8 amu^½ Å in mass-weighted distance, and give 0.87 eV to phonons, so the emission peaks at 2.89 eV. Of that relaxation, 0.45 eV is the correction for the cell's size, mostly for the ions' polarisation beyond it. The motion and its forces are only those within the cell. By the forces that set off that motion, the phonons' mean energy is 57 meV, and so the Huang–Rhys factor is 15. That makes the band 0.52 eV wide at half its height in the cold, and 0.58 eV at 300 K. The two states' parabolas cross 2.4 eV up, which is the classical barrier to capture without light. Any error in HSE06's gap passes into these energies. Stiff modes rule the phonons' mean energy, so the Huang–Rhys factor is a lower bound. This isn't the light of a transition within Sm's own d or f shells, which wasn't calculated. The hole is taken from its band's edge, though by this method it first traps itself in this crystal, by 0.76 eV, which would lower the zero-phonon line by as much. In our tests in GaN, this method's emission peaks were 0.15 to 0.9 eV too low.", "F₂ and O₂ are taken as no richer than at 1000 K and 1 bar, and all else is at 0 K. With the Fermi level less than 2.72 eV above the valence-band top its energy is below zero, so it would form until it had pushed the Fermi level back.", "The size correction reaches 1.9 eV, so the energy at a charge of +3 is less sure. Each charge's spin was chosen at a k-point that splits degenerate levels, and in PBEsol unless another came close there, so a higher one may be the true one. Only its likeliest places were calculated, so a lower one may have been missed. Only the nearest neighbours are listed, so longer bonds may be left out. HSE06 often makes so wide a gap too narrow, by a few tenths of an eV or, in the widest, by over 2 eV, so levels may lie further from one edge or both than is given, and one just inside the true gap may be missed. The edges' error also passes into the formation energies of charged states, and of those with a shallow or localised carrier."]}, "run_times": {"this_property": ["Our DFT code, r²SCAN single point (6 atoms, 108 k-points): 3 s on 4 vCPUs (Intel Xeon 6975P-C).", "Our DFT code, HSE06 single point with band energies (6 atoms, 64 k-points, bands at 2 k-points): 18 s on 16 vCPUs (Intel Xeon).", "Our DFT code, r²SCAN single point with band energies (6 atoms, 256 k-points, bands at 4 k-points): 9 s on 4 vCPUs (Intel Xeon Platinum 8259CL).", "Our DFT code, r²SCAN DFPT Γ-point phonons, permittivity and Born charges with their ground state (6 atoms, 108 k-points): 70 s on 4 vCPUs (AMD EPYC).", "pydefect, finite-size charge corrections, 18 runs: 2 to 3 s each on 4 vCPUs (AMD EPYC), summing to 38 s.", "Our DFT code, r²SCAN single point, 6 runs (1 k-point): from 9 s (66 atoms) to 33 s (67 atoms, spin-polarised) on 16 vCPUs (Intel Xeon), summing to 2.4 min.", "Its runs, timed or not, include those on the perfect crystal, and any on an element, but not those behind its hull of competing phases."]}}